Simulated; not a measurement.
{"formula": "SrMnF6", "space_group": "R-3m", "property": "dielectric response", "method": {"name": "r²SCAN+U (U = 1.7 eV on Mn) finite displacements for the vibrations and the Born charges, by forces and Berry phases, and HSE06 perturbation theory for the electronic permittivity, at 0 K, in its magnetic order", "program": "dft", "known_error": "In our tests of this method on magnetic insulators in which HSE06 gave a value, most of them with a U, the electronic permittivity was typically 5% from the measured one (12 crystals, whose mean errors reached 10%), and the static one typically 7% (15, many measured at room temperature, whose mean errors reached 21%)."}, "notes": ["Perturbation theory here doesn't take r²SCAN with spin, so the electronic permittivity is HSE06's, on the same structure.", "The indices and the reflectance, at normal incidence, hold well below the gap and above the vibrations, and the polarisability is by Clausius and Mossotti's relation. A single permittivity is a mean over directions, and the single index and the reflectance follow from the mean electronic permittivity. The principal indices are listed lowest first, and the birefringence is their spread.", "Tensors have x along a and y in the plane of a and b, and a Born tensor is that of the atom at its site's listed position, with a row for each direction of the field.", "The listed frequencies are harmonic, at Γ and transverse, with each degenerate set given once, and a negative one is imaginary. Stability away from Γ wasn't calculated.", "The remaining notes are on the crystal's structure and ground state.", "In our tests on five chlorides and bromides, the gap in r²SCAN with a U was up to 1.5 eV too narrow. We have tested no fluoride, whose gap may be several eV too narrow.", "r²SCAN+U can choose the wrong magnetic order, or give one to a crystal that really has none."], "caution": "The crystal's structure or ground state is in some doubt; see the notes after the results.", "structure": {"cell": {"a": 7.116, "c": 6.776}, "sites": [["Sr", "3a", 0, 0, 0], ["Mn", "3b", 0, 0, 0.5], ["F", "18h", 0.1168, 0.8832, 0.6614]], "relaxed_in": "r²SCAN+U (U = 1.7 eV on Mn)", "starting_structure": "a calculated one from the Materials Cloud three-dimensional crystals database, as copied in the data set Massive Atomic Diversity"}, "values": {"static_permittivity": null, "electronic_permittivity": 2.57, "ionic_permittivity": null, "refractive_index": 1.6, "principal_refractive_indices": [1.582, 1.582, 1.641], "birefringence": 0.059, "reflectance_below_the_gap": 0.053, "electronic_polarisability_Å3_per_formula_unit": 8.11, "static_permittivity_tensor": null, "electronic_permittivity_tensor": [[2.5, 0, 0], [0, 2.5, 0], [0, 0, 2.69]], "born_charges_e": [{"site": "Sr", "mean": 2.73, "tensor": [[2.68, 0, 0], [0, 2.68, 0], [0, 0, 2.84]]}, {"site": "Mn", "mean": 3.63, "tensor": [[3.46, 0, 0], [0, 3.46, 0], [0, 0, 3.97]]}, {"site": "F", "mean": -1.06, "tensor": [[-1.27, 0.43, -0.49], [0.43, -0.78, 0.28], [-0.51, 0.3, -1.13]]}], "infrared_active_frequencies_cm-1": [100, 138, 245, 312, 359, 604, 607], "permittivity_that_each_adds": null, "other_optical_frequencies_cm-1": [-45, 143, 269, 307, 317, 532, 627], "highest_polar_longitudinal_frequency_cm-1": 711}, "ground_state": {"method": "r²SCAN+U", "program": "dft", "energy_above_hull_meV_per_atom": 0, "magnetic_order": "ferromagnetic", "kind_of_order_is_decided_in_this_method": false}, "notes_on_the_results": {"notes": ["The static permittivity is too unsure to count as a result. A vibration at Γ is imaginary, at 45i cm⁻¹, so in r²SCAN+U the crystal would distort, unless zero-point motion or heat holds it. The ions' response holds only at a minimum. Moving the atoms along the vibration at 45i cm⁻¹ would lower the space group to R-3. As calculated, the static permittivity would be 10.2 in the plane of a and b and 8.97 along c, with a mean of 9.79.", "The lowest optical vibration's kinetic energy is 100% F, and the highest one's 100% F.", "The structure's symmetry forbids piezoelectricity.", "For comparison, the crystal was relaxed again and calculated wholly in PBEsol, with a U of 3.9 eV on Mn. Its volume there is the same. That gives a mean electronic permittivity of 2.83 and no firm static one, with the lowest vibration at 33i cm⁻¹. That relaxation, and any run in PBEsol with phonons or Berry phases, count in this record's times, but not in its values.", "The remaining notes are on the crystal's structure and ground state.", "The magnetic order is undecided, since the lowest states are too close to rank with confidence.", "The gap depends on the order: in r²SCAN+U and on the same k-points, another state, with opposed spins and no net moment, has a gap that is 0.13 eV wider."]}, "run_times": {"this_property": ["r²SCAN+U finite-difference Γ-point phonons with their ground state (8 atoms, 100 k-points, spin-polarised): 57 s on 16 vCPUs (AMD EPYC).", "r²SCAN+U single point with Berry-phase polarisation, 7 runs (8 atoms, 5×5×5 k-mesh, spin-polarised): 19 to 64 s each on 4 vCPUs (AMD EPYC), summing to 5.2 min.", "HSE06 single point (8 atoms, 3×3×3 k-mesh, spin-polarised): 7 s on 16 vCPUs (AMD EPYC).", "HSE06 DFPT permittivity and Born charges with their ground state (8 atoms, 3×3×3 k-mesh, 4×4×4 k-mesh for the field's response in a reduced basis, 8×8×8 k-mesh for the sum of the electric susceptibility, 3×3×3 k-mesh for the exact exchange in that response, spin-polarised): 14 min on 16 vCPUs (AMD EPYC).", "PBEsol+U single point, 2 runs (8 atoms, spin-polarised): 5 s (100 k-points) and 7 s (432 k-points) on 4 vCPUs (AMD EPYC).", "PBEsol+U relaxation (8 atoms, 100 k-points, spin-polarised, 5 steps): 10 s on 4 vCPUs (AMD EPYC).", "PBEsol+U single point with band energies, 3 runs (8 atoms, 432 k-points, spin-polarised): from 10 s (bands at 11 k-points) to 11 s (bands at 31 k-points) on 4 vCPUs (AMD EPYC), summing to 32 s.", "PBEsol+U DFPT Γ-point phonons, permittivity and Born charges with their ground state (8 atoms, 100 k-points, 192-point k-mesh for the field's response in a reduced basis, 960-point k-mesh for the sum of the electric susceptibility, spin-polarised): 1.7 min on 16 vCPUs (AMD EPYC).", "Together these used 4.8 vCPU-hours."]}}